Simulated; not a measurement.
{"formula": "TlBiNiCl6", "space_group": "P312", "property": "relaxed structure and formation energy", "method": {"name": "r²SCAN+U+rVV10 (U = 2.4 eV on Ni)", "program": "dft", "known_error": "On oxides and halides with a U in our tests, it missed measured formation enthalpies by 0.03 eV per atom and volumes by 2% on average. Its competing phases and elements may have used any of our builds. Put on one zero, their energies agreed within 0.13 meV per atom in nine of ten, but about one magnetic run in fifty ended in another state."}, "notes": ["A learned potential took the relaxation's first steps, and DFT finished it. No distortion of lower symmetry was looked for, except any that an order of spins or orbitals brings, so the crystal may be unstable against one.", "The values with spin–orbit coupling rest on a further run, with no atom moved and the spins started along c. All the others leave it out. In our tests on four compounds of Pb, formation energies lay 0.12 eV per atom below measured enthalpies on average without the coupling, and 0.03 below with it.", "The hull is built from a list of measured and predicted phases of these elements, in the same method. Most of those were relaxed by a learned potential and then loosely by DFT, which in a few left the potential's cell as it was.", "The energies of the metals with a U, and of O₂, F₂ and Cl₂, each have a shift that is fitted to measured formation enthalpies.", "Our list of phases has no other structure of this formula, so none was compared.", "Its gap is called direct or indirect in the zone of the magnetic cell, which is twice as large as the crystal's primitive cell and folds its bands.", "In our tests on five chlorides and bromides, the gap in r²SCAN with a U was up to 1.5 eV too narrow.", "With spin–orbit coupling a gap in r²SCAN+U+rVV10 is usually too narrow, so it needn't be nearer the real one than the gap without.", "r²SCAN+U+rVV10 can choose the wrong magnetic order, or give one to a crystal that really has none."], "structure": {"cell": {"a": 6.691, "c": 6.778}, "sites": [["Tl", "1a", 0, 0, 0], ["Bi", "1d", "1/3", "2/3", 0.5], ["Ni", "1f", "2/3", "1/3", 0.5], ["Cl", "6l", 0.385, 0.0331, 0.7135]], "relaxed_in": "r²SCAN+U+rVV10 (U = 2.4 eV on Ni)", "before_relaxation": {"source": "a calculated one from the Alexandria database", "space_group": "P312", "cell": {"a": 6.754, "c": 7.056}, "sites": [["Tl", "1a", 0, 0, 0], ["Bi", "1d", "1/3", "2/3", 0.5], ["Ni", "1f", "2/3", "1/3", 0.5], ["Cl", "6l", 0.3862, 0.0348, 0.7041]]}}, "values": {"formation_energy_eV_per_atom": -1.084, "energy_above_hull_meV_per_atom": 53, "band_gap_eV": 2.82, "gap_is_direct": false, "least_direct_gap_eV": 2.87, "density_g_per_cm3": 4.33, "volume_Å3_per_atom": 29.2, "magnetic_order": "antiferromagnetic", "kind_of_order_is_decided_in_this_method": true, "net_moment_μB_per_formula_unit": 0.0, "formation_energy_with_spin_orbit_eV_per_atom": -1.015, "band_gap_with_spin_orbit_eV": 2.66, "dimensions_of_bonding": 3, "is_polar": false, "nearest_neighbours_Å": {"Ni–Cl": 2.43, "Bi–Cl": 2.72, "Tl–Cl": 3.14}, "neighbours": {"Tl": "6 Cl at 3.14 Å [TlCl₆ octahedron, angles 86 to 99°]", "Bi": "6 Cl at 2.72 Å [BiCl₆ octahedron, angles 77 to 96°]", "Ni": "6 Cl at 2.43 Å [NiCl₆ octahedron, angles 88 to 96°]", "Cl": "1 Ni at 2.43 Å, 1 Bi at 2.72 Å (Ni–Cl–Bi 97°) and 1 Tl at 3.14 Å"}, "shortest_distances_of_other_pairs_Å": {"Bi–Ni": 3.86}, "lowest_mixture_of_other_formulas": [{"formula": "Tl2BiCl5", "space_group": "Pnma", "share_of_atoms": 0.444, "formation_energy_eV_per_atom": -1.206, "structure_is_from": "Alexandria"}, {"formula": "NiCl2", "space_group": "R-3m", "share_of_atoms": 0.333, "formation_energy_eV_per_atom": -1.039, "structure_is_from": "the Materials Project"}, {"formula": "BiCl3", "space_group": "Cmc2_1", "share_of_atoms": 0.222, "formation_energy_eV_per_atom": -1.146, "structure_is_from": "our own calculations"}], "energy_above_that_mixture_meV_per_atom": 53}, "notes_on_the_results": {"notes": ["The lowest orders that were compared lie within 1 meV per magnetic atom of each other, so in this method the crystal would order only below about 10 K, if at all, unless other pairs of spins couple more strongly.", "Through its 6 Cl, Tl shares corners with 6 Bi and 6 Ni. Through its 6 Cl, Bi shares edges with 3 Ni, and corners with 6 Tl. Through its 6 Cl, Ni shares edges with 3 Bi, and corners with 6 Tl.", "The formation energy is relative to hcp Tl, rhombohedral Bi, Ni's fitted energy and Cl₂'s fitted energy.", "Occupations of the d shells' natural orbitals, out of 1 for each spin, with U = 2.4 eV on Ni: Ni, majority 1.00 × 5 and minority 1.00 × 3, 0.16 × 2."]}, "run_times": {"relaxation_and_ground_state": ["The learned potential PET-OMat, first guess at the structure, which DFT may not use (9 atoms): 10 s on 4 vCPUs (Intel Xeon).", "r²SCAN+U+rVV10 single point, 4 runs: from 11 s (9 atoms, 4×4×4 k-mesh, light settings) to 29 s (9 atoms, 4×4×4 k-mesh, spin-polarised) on 4 vCPUs (Intel Xeon), summing to 80 s.", "r²SCAN+U+rVV10 single point, 2 runs (18 atoms, 32 k-points, spin-polarised, light settings): 17 to 19 s each on 16 vCPUs (Intel Xeon).", "r²SCAN+U+rVV10 relaxation, 4 runs (spin-polarised): from 16 s (9 atoms, 192 k-points, 2 steps) to 40 s (18 atoms, 96 k-points, 2 steps) on 16 vCPUs (Intel Xeon), summing to 92 s.", "r²SCAN+U+rVV10 single point with band energies, 4 runs (18 atoms, spin-polarised): from 22 s (12 k-points, bands at 13 k-points) to 64 s (96 k-points, bands at 15 k-points) on 16 vCPUs (Intel Xeon), summing to 3.1 min.", "r²SCAN+U+rVV10+SOC single point with band energies, 2 runs (18 atoms, 12 k-points): 42 s (with a search for the band edges over many further k-points) and 53 s (bands at 13 k-points) on 16 vCPUs (Intel Xeon).", "Together these used 1.9 vCPU-hours."]}}